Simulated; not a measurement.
{"formula": "Cs3Sr2F7", "space_group": "I4/mmm", "property": "spin–orbit splittings at the band edges", "method": {"name": "r²SCAN with spin–orbit coupling", "program": "dft", "known_error": "In our tests on 11 semiconductors with no atom heavier than tellurium, r²SCAN's split-off energies were typically 5% under the measured ones (in Carrier and Wei, arXiv:cond-mat/0403409), while its gaps are usually too narrow, and its spin splittings have had only one test against measurement (Sakano et al., arXiv:1205.3005)."}, "notes": ["The bands, and so the gap, were made self-consistent with spin–orbit coupling, with no atom moved.", "The crystal has an inversion, which with time reversal keeps every level twofold, so no band's spins are split.", "Coordinates of k are in the reciprocal axes of the conventional cell.", "The remaining notes are on the crystal's structure and ground state.", "The gap of a halide in r²SCAN is typically 25 to 35% too narrow, by our tests."], "values": {"r²SCAN_gap_without_the_coupling_eV": 6.68, "r²SCAN_gap_with_the_coupling_eV": 6.67, "valence_top_at": "zone-boundary point k = (0.5, 0.5, 0)", "conduction_bottom_at": "Γ", "valence_spin_splitting_meV": 0, "valence_spin_splitting_coefficient_α_eV_Å": 0, "conduction_spin_splitting_meV": 0, "conduction_spin_splitting_coefficient_α_eV_Å": 0}, "structure": {"cell": {"a": 4.751, "c": 24.389}, "sites": [["Cs", "2a", 0, 0, 0], ["Cs", "4e", 0, 0, 0.1869], ["Sr", "4e", 0, 0, 0.4018], ["F", "2b", 0, 0, 0.5], ["F", "4e", 0, 0, 0.3039], ["F", "8g", 0, 0.5, 0.0964]], "relaxed_in": "r²SCAN", "starting_structure": "a calculated one, made by putting other elements into a structure from the Materials Project or the Crystallography Open Database and relaxing it with the learned potential PET-OMat"}, "ground_state": {"method": "r²SCAN", "program": "dft", "energy_above_hull_meV_per_atom": 18, "magnetic_order": "none"}, "notes_on_the_results": {"notes": ["Without the coupling, neither edge is a threefold level that lies clear of the other bands, so no split-off energy is given."]}, "run_times": {"this_property": ["r²SCAN+SOC single point with band energies (12 atoms, 49 k-points, with a search for the band edges over many further k-points): 8 s on 16 vCPUs (AMD EPYC)."]}}